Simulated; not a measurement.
{"formula": "NaCa2IO6", "space_group": "P2_1/c", "property": "lattice thermal conductivity", "of": {"temperature_K": 300}, "method": {"name": "the phonons' Boltzmann equation with three-phonon, four-phonon and isotope scattering, and wave-like tunnelling between branches, on forces from r²SCAN", "program": "The DFT code, phono3py 4.13 and FourPhonon 1.3, with our own scripts for the force constants", "known_error": "In our test of r²SCAN near 300 K on 44 crystals that are bonded in three dimensions, it lay typically 13% above single crystals' measured values and 50% above polycrystals', and one in ten was off by a factor of 2."}, "notes": ["The crystal is taken as perfectly ordered, and any mixing of its elements on one kind of site, as in a solid solution, would usually lower the conductivity, and greatly if their masses differ widely.", "The conductivity is a mean over directions, for the perfect lattice as it is at 0 K, whether or not that survives to this temperature.", "The force constants were fitted to the forces in 70 randomly displaced supercells, with Born charges found by perturbation theory with r²SCAN.", "The strongest bonds set the cubic forces' share, which says little of a loosely held atom.", "The carriers' medians are weighted by the heat that each mode carries, and that of the free path needn't be the product of the other two. These medians follow whichever modes still carry the heat, so more scattering can raise them.", "Branches are counted from the lowest at each wavevector.", "The phonons' mesh has 315 wavevectors, and a listed mode's share of the heat is that of all its equivalent wavevectors together. The modes nearest Γ also stand for the longer waves that the mesh misses, so their shares, and those of the lowest frequencies, depend on the mesh.", "Tunnelling between branches is in the conductivity, and is left out of the shares of the heat and of the medians.", "An element's sites are numbered in the order in which the structure lists them.", "Wavevectors q are in the reciprocal axes of the conventional cell.", "The values leave out spin–orbit coupling.", "The remaining notes are on the crystal's structure and ground state.", "The gap in r²SCAN is typically 20 to 30% too narrow, by our tests."], "structure": {"cell": {"a": 5.517, "b": 5.797, "c": 9.566, "beta": 124.07}, "sites": [["Na", "2a", 0, 0, 0], ["Ca", "4e", 0.2246, 0.0593, 0.7436], ["I", "2d", 0.5, 0, 0.5], ["O", "4e", 0.1769, 0.1749, 0.4543], ["O", "4e", 0.2636, 0.7333, 0.4276], ["O", "4e", 0.3933, 0.0565, 0.2789]], "relaxed_in": "r²SCAN", "starting_structure": "a calculated one from the Materials Project"}, "values": {"conductivity_W_per_m_K": 2.6, "conductivity_by_axis_W_per_m_K": {"a": 2.7, "b": 2.8, "c": 2.4}, "isotopically_pure_conductivity_W_per_m_K": 2.6, "conductivity_in_100_nm_grains_W_per_m_K": 2.1, "conductivity_by_axis_within_one_100_nm_grain_W_per_m_K": {"a": 2.2, "b": 2.2, "c": 1.9}, "frequency_below_which_heat_is_carried_in_100_nm_grains_cm-1": {"50%": 69, "90%": 226}, "percent_of_heat_by_the_lowest_three_branches_in_100_nm_grains": 67, "lattice_thermal_diffusivity_mm2_per_s": 1.0, "isochoric_heat_capacity_MJ_per_m3_K": 2.51, "heat_carriers": {"median_free_path_nm": 21, "median_speed_km_per_s": 3.2, "median_lifetime_ps": 5.4, "percent_of_heat_capacity_that_carries_half_the_heat": 0.58}, "frequency_below_which_heat_is_carried_cm-1": {"50%": 62, "90%": 196}, "percent_of_heat_by_frequency_cm-1": {"0 to 50": 35, "50 to 100": 42, "100 to 150": 8, "150 to 200": 5, "200 to 250": 3, "250 to 300": 2, "over 300": 5}, "percent_of_heat_by_branch": {"1": 23, "2": 26, "3": 25, "4": 3, "5": 2, "6": 1, "7 to 60": 19}, "modes_that_carry_the_most_heat": [{"branch": 3, "at": "q = (0, 1/7, 0)", "equivalent_wavevectors": 2, "frequency_cm-1": 52, "speed_km_per_s": 6.0, "lifetime_ps": 13, "percent_of_heat": 4.2}, {"branch": 3, "at": "q = (1/9, 0, −1/5)", "equivalent_wavevectors": 2, "frequency_cm-1": 47, "speed_km_per_s": 5.9, "lifetime_ps": 12, "percent_of_heat": 3.4}, {"branch": 3, "at": "q = (1/9, 0, 0)", "equivalent_wavevectors": 2, "frequency_cm-1": 48, "speed_km_per_s": 5.6, "lifetime_ps": 12, "percent_of_heat": 3.1}, {"branch": 2, "at": "q = (0, 0, 1/5)", "equivalent_wavevectors": 2, "frequency_cm-1": 31, "speed_km_per_s": 3.6, "lifetime_ps": 23, "percent_of_heat": 2.5}, {"branch": 3, "at": "q = (1/9, 1/7, −1/5)", "equivalent_wavevectors": 4, "frequency_cm-1": 68, "speed_km_per_s": 5.5, "lifetime_ps": 5.5, "percent_of_heat": 2.5}, {"branch": 2, "at": "q = (1/9, 1/7, −1/5)", "equivalent_wavevectors": 4, "frequency_cm-1": 40, "speed_km_per_s": 3.4, "lifetime_ps": 14, "percent_of_heat": 2.4}, {"branch": 3, "at": "q = (1/9, 1/7, 0)", "equivalent_wavevectors": 4, "frequency_cm-1": 67, "speed_km_per_s": 5.2, "lifetime_ps": 5.8, "percent_of_heat": 2.4}, {"branch": 1, "at": "q = (1/9, 0, 0)", "equivalent_wavevectors": 2, "frequency_cm-1": 27, "speed_km_per_s": 3.3, "lifetime_ps": 26, "percent_of_heat": 2.3}], "heat_capacity_weighted_anharmonic_linewidth_percent_of_frequency": 3.2, "cubic_forces_at_classical_thermal_displacements_percent_of_harmonic": 14, "four_phonon_percent_of_heat_carrying_phonons_scattering": 13, "tunnelling_percent_of_conductivity": 16}, "ground_state": {"method": "r²SCAN", "program": "dft", "energy_above_hull_meV_per_atom": 0, "magnetic_order": "none"}, "notes_on_the_results": {"notes": ["The conductivity would be 15% higher without four-phonon scattering, and unchanged in the relaxation-time approximation.", "Our own correction for the longest sound waves, which phono3py's mesh samples poorly, gives 15% of the conductivity.", "The grains' walls are taken to scatter every phonon. The conductivity in grains includes 0.43 W/(m K) of tunnelling, which was calculated again with the walls' scattering added to the modes' widths. The values by axis within one grain include tunnelling.", "Tunnelling isn't calculated again for the mean values without four-phonon scattering and with one isotope of each element, but is held at 0.43 W/(m K).", "By the fitted force constants, the lowest optical mode at Γ is 89 cm⁻¹, moving the atoms mostly along a, with 47% of its kinetic energy on I, 31% on O (14% on O1 and 11% on O2) and 21% on Ca; and the lowest mode of the waves that double the cell, at q = (1/2, 0, 0), is 63 cm⁻¹, with 65% of its kinetic energy on O (25% on O3 and 21% on O2), 20% on Ca and 15% on Na. A mode can be low because its atoms are heavy, so these shares needn't show which atom is held most loosely.", "A separate calculation of its harmonic spectrum, by frozen waves, found no imaginary mode at its own wavevectors."]}, "run_times": {"this_property": ["Drawing of randomly displaced supercells: 2 s on 4 vCPUs (Intel Xeon).", "r²SCAN single point, 74 runs: from 6 s (80 atoms, 4 k-points) to 34 s (100 atoms, 4 k-points) on 16 vCPUs (AMD EPYC), summing to 15 min.", "r²SCAN DFPT permittivity and Born charges with their ground state (20 atoms, 36 k-points, further k-points of its own for the field's response): 15 s on 16 vCPUs (AMD EPYC).", "phono3py and FourPhonon, phonon Boltzmann transport with three-phonon scattering and randomly sampled four-phonon processes, after a fit of force constants to given forces (20 atoms, 315 three-phonon q-points): 6.7 min on 16 vCPUs (AMD EPYC).", "Together these used 5.8 vCPU-hours."]}}